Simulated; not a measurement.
{"formula": "Zr6GeAs3P2", "space_group": "C2/m", "property": "orbital make-up of the electronic states", "method": {"name": "r²SCAN, with Löwdin's projections of the states", "program": "our DFT code", "known_error": "In our tests on 61 crystals, our DFT code and VASP agreed within 0.05 eV on a centre and 1 point on a share nine times in ten, but another choice of orbitals often changes a share by 10 to 60% of itself, and typically moves a centre by 0.1 eV, or by 0.3 for an early metal's d and 0.7 for a metal's p."}, "notes": ["Our DFT code projects the states on free atoms' orbitals, made orthogonal by Löwdin's method, and our own script averages over energy, so counts and shares are approximate.", "A shell's centre is the mean energy of the middle 80% of its filled states, over all its element's atoms, and its marks are the means around their 10% and 90% points. Its count includes its share of the bonds, so a formally empty shell has one too.", "Energies are from the Fermi level, and states are counted down to −17 eV. A shell may have gaps between its marks, so its centre is a mean and needn't be a level. Weight in a distant band can pull a mark far out, and the centre too.", "Densities of states are of both spins, and are converged to about 5%, except beside narrow peaks and in dips. Those at the Fermi level are averaged over about 0.1 eV, so beside a steep edge they take in its tail.", "The rest of the states lies in shells that aren't named, such as most elements' outer s, or in no orbital, as between the atoms. Most metals' empty p shells aren't projected on, so their neighbours' counts and shares take in part of that weight."], "values": {"filled_shells": {"Zr 4d": {"electrons_per_atom": 3.1, "centre_eV": -3.21, "lower_mark_eV": null, "upper_mark_eV": -0.5}, "Ge 4s": {"electrons_per_atom": 1.4, "centre_eV": -9.16, "lower_mark_eV": -9.4, "upper_mark_eV": -7.4}, "Ge 4p": {"electrons_per_atom": 3.1, "centre_eV": -2.82, "lower_mark_eV": -4.9, "upper_mark_eV": -1.3}, "As 4s": {"electrons_per_atom": 1.5, "centre_eV": -11.69, "lower_mark_eV": -12.3, "upper_mark_eV": -10.4}, "As 4p": {"electrons_per_atom": 3.8, "centre_eV": -3.69, "lower_mark_eV": -5.3, "upper_mark_eV": -1.9}, "P 3p": {"electrons_per_atom": 3.8, "centre_eV": -4.3, "lower_mark_eV": -5.6, "upper_mark_eV": -2.8}}, "states_at_the_fermi_level_per_eV_per_atom": 0.4, "mean_states_per_eV_per_atom_in_ranges_from_the_fermi_level": {"−1.5 to 0 eV": 0.3, "−0.3 to 0 eV": 0.36, "0 to 0.3 eV": 0.4, "0 to 1.5 eV": 0.6}, "shares_at_the_fermi_level_percent": {"Zr 4d": 83, "As 4p": 7, "P 3p": 3, "Ge 4p": 2, "the rest": 5}, "states_at_the_fermi_level_per_eV_per_atom_of_its_element": {"Zr 4d": 0.66, "Ge 4s": 0.006, "Ge 4p": 0.1, "As 4s": 0.007, "As 4p": 0.11, "P 3p": 0.066}}, "structure": {"cell": {"a": 16.72, "b": 3.81, "c": 7.667, "beta": 103.9}, "sites": [["Zr", "4i", 0.1685, 0, 0.1011], ["Zr", "4i", 0.1727, 0, 0.5698], ["Zr", "4i", 0.4937, 0, 0.7478], ["Ge", "2a", 0, 0, 0], ["As", "2c", 0, 0, 0.5], ["As", "4i", 0.3358, 0, 0.1674], ["P", "4i", 0.3329, 0, 0.6668]], "relaxed_in": "r²SCAN", "starting_structure": "a calculated one from the Alexandria database"}, "ground_state": {"method": "r²SCAN", "program": "our DFT code", "energy_above_hull_meV_per_atom": 62, "magnetic_order": "none"}, "notes_on_the_results": {"notes": ["Part of Zr 4d lies far down, among the s bands, which pull its lower mark down to −8.0 eV, so that isn't given as a value.", "Within 1.5 eV of the Fermi level the density of states, per eV and atom and averaged over about 0.1 eV, is highest (0.99) at the upper end of that range. Within 1.5 eV of the Fermi level it is lowest (0.17) at −1.25 eV."]}, "run_times": {"this_property": ["Our DFT code, r²SCAN single point with density of states (12 atoms, 500 k-points, 2,916-point k-mesh for the density of states): 2.2 min on 16 vCPUs (Intel Xeon)."]}}